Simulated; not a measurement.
{"formula": "K", "space_group": "Fm-3m", "property": "orbital make-up of the electronic states", "method": {"name": "r²SCAN, with Löwdin's projections of the states", "program": "our DFT code", "known_error": "In our tests on 61 crystals, our DFT code and VASP agreed within 0.05 eV on a centre and 1 point on a share nine times in ten, but another choice of orbitals often changes a share by 10 to 60% of itself, and typically moves a centre by 0.1 eV, or by 0.3 for an early metal's d and 0.7 for a metal's p."}, "notes": ["Our DFT code projects the states on free atoms' orbitals, made orthogonal by Löwdin's method, and our own script averages over energy, so counts and shares are approximate.", "A shell's centre is the mean energy of the middle 80% of its filled states, over all its element's atoms, and its marks are the means around their 10% and 90% points. Its count includes its share of the bonds, so a formally empty shell has one too.", "Energies are from the Fermi level, and states are counted down to −17 eV. A shell may have gaps between its marks, so its centre is a mean and needn't be a level. Weight in a distant band can pull a mark far out, and the centre too.", "Densities of states are of both spins, and are converged to about 5%, except beside narrow peaks and in dips. Those at the Fermi level are averaged over about 0.1 eV, so beside a steep edge they take in its tail."], "values": {"filled_shells": {"K 3p": {"electrons_per_atom": 6.0, "centre_eV": -16.33, "lower_mark_eV": -16.4, "upper_mark_eV": -16.3}}, "states_at_the_fermi_level_per_eV_per_atom": 0.73, "mean_states_per_eV_per_atom_in_ranges_from_the_fermi_level": {"−1.5 to 0 eV": 0.55, "−0.3 to 0 eV": 0.7, "0 to 0.3 eV": 0.81, "0 to 1.5 eV": 0.94}}, "structure": {"cell": {"a": 6.747}, "sites": [["K", "4a", 0, 0, 0]], "relaxed_in": "r²SCAN", "starting_structure": "a calculated one from the Materials Project"}, "ground_state": {"method": "r²SCAN", "program": "our DFT code", "energy_above_hull_meV_per_atom": 0, "magnetic_order": "none"}, "notes_on_the_results": {"notes": ["Within 1.5 eV of the Fermi level the density of states, per eV and atom and averaged over about 0.1 eV, is highest (1.19) at the upper end of that range. Within 1.5 eV of the Fermi level it is lowest (0.36) at the lower end of that range."]}, "run_times": {"this_property": ["Our DFT code, r²SCAN single point with density of states (1 atom, 9×9×9 k-mesh, 17×17×17 k-mesh for the density of states): 5 s on 4 vCPUs (AMD EPYC)."]}}